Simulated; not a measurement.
{"formula": "K5PtO2Te", "space_group": "P4/mmm", "property": "relaxed structure and formation energy", "method": {"name": "r²SCAN+rVV10", "program": "dft"}, "notes": ["A learned potential took the relaxation's first steps, and DFT finished it. No distortion of lower symmetry was looked for, except any that an order of spins or orbitals brings, so the crystal may be unstable against one.", "The values with spin–orbit coupling rest on a further run, with no atom moved and the spins started along c. All the others leave it out.", "The hull is built from a list of measured and predicted phases of these elements, in the same method. Most of those were relaxed by a learned potential and then loosely by DFT, which in a few left the potential's cell as it was.", "In our tests the cohesive energies of 22 transition metals missed by 0.4 eV per atom on average, and a compound carries its elements' errors in proportion.", "A label such as K1 counts that element's sites, in the structure's order.", "The formation energy is relative to bcc K, fcc Pt, O₂ molecules and trigonal Te.", "Our list of phases has no other structure of this formula, so none was compared.", "Its gap is called direct or indirect in the zone of the magnetic cell, which is twice as large as the crystal's primitive cell and folds its bands.", "Without a U, the gap in r²SCAN+rVV10 of a compound with moments on an open d shell can be several times too narrow.", "The magnetic orders were compared without spin–orbit coupling, which is strong on Pt, and can change which is lowest.", "r²SCAN+rVV10 can choose the wrong magnetic order, or give one to a crystal that really has none."], "caution": "Some of these results are doubtful; see the notes after them.", "values": {"formation_energy_eV_per_atom": -1.182, "energy_above_hull_meV_per_atom": 0, "cohesive_energy_eV_per_atom": 3.29, "band_gap_eV": 0.33, "gap_is_direct": false, "least_direct_gap_eV": 0.37, "density_g_per_cm3": 3.52, "volume_Å3_per_atom": 28.81, "magnetic_order": "antiferromagnetic", "kind_of_order_is_decided_in_this_method": true, "net_moment_μB_per_formula_unit": 0.0, "formation_energy_with_spin_orbit_eV_per_atom": -1.181, "band_gap_with_spin_orbit_eV": 0.34, "dimensions_of_bonding": 3, "is_polar": false, "nearest_neighbours_Å": {"Pt–O": 1.93, "K–O": 2.6, "K–Te": 3.62}, "neighbours": {"K1": "2 O at 2.60 Å (180° apart), 8 K at 3.62 Å and 4 Te at 3.78 Å [KO₂Te₄ octahedron]", "K2": "2 O at 2.68 Å (173° apart), 2 Pt at 3.39 Å, 2 K at 3.62 Å and 2 Te at 3.62 Å", "Pt": "2 O at 1.93 Å (180° apart)", "O": "1 Pt at 1.93 Å and 5 K (1 at 2.60 and 4 at 2.68 Å) [OPtK₅ octahedron, angles 87 to 93°]", "Te": "12 K (8 at 3.62 and 4 at 3.78 Å) [TeK₁₂ cuboctahedron]"}, "lowest_mixture_of_other_formulas": [{"formula": "K6OTe2", "space_group": "P-3m1", "share_of_atoms": 0.5, "formation_energy_eV_per_atom": -1.239, "structure_is_from": "Alexandria"}, {"formula": "K2PtO2", "space_group": "Immm", "share_of_atoms": 0.333, "formation_energy_eV_per_atom": -1.243, "structure_is_by_analogy": true}, {"formula": "K2O", "space_group": "Fm-3m", "share_of_atoms": 0.1, "formation_energy_eV_per_atom": -1.214, "structure_is_from": "the Materials Project"}, {"formula": "KPt2", "space_group": "P-1", "share_of_atoms": 0.067, "formation_energy_eV_per_atom": -0.256, "structure_is_from": "our own calculations"}], "energy_above_that_mixture_meV_per_atom": -10}, "structure": {"cell": {"a": 5.35, "c": 9.059}, "sites": [["K", "1a", 0, 0, 0], ["K", "4i", 0, 0.5, 0.2696], ["Pt", "1b", 0, 0, 0.5], ["O", "2g", 0, 0, 0.2868], ["Te", "1c", 0.5, 0.5, 0]], "relaxed_in": "r²SCAN+rVV10", "before_relaxation": {"source": "a calculated one from the Alexandria database", "space_group": "P4/mmm", "cell": {"a": 5.468, "c": 9.205}, "sites": [["K", "1a", 0, 0, 0], ["K", "4i", 0, 0.5, 0.269], ["Pt", "1b", 0, 0, 0.5], ["O", "2g", 0, 0, 0.2875], ["Te", "1c", 0.5, 0.5, 0]]}}, "notes_on_the_results": {"notes": ["The relaxed crystal is itself among the listed phases, one from Alexandria.", "In its magnetic order, a distortion shifts atoms by up to 0.04 Å, which is averaged out in the structure that is given.", "Spin–orbit coupling changes the gap by at most a third, and on average narrows the direct gaps by under a third of the least one, so the bands are taken not to be inverted by it."], "on_the_method": {"known_error": "On compounds with a large volume per atom in our tests, it missed measured formation enthalpies by 0.06 eV per atom and volumes by 1.7% on average. Its competing phases and elements may have used any of our builds. Put on one zero, their energies agreed within 0.13 meV per atom in nine of ten, but about one magnetic run in fifty ended in another state."}}, "run_times": {"relaxation_and_ground_state": ["The learned potential PET-MAD, first guess at the structure, which DFT may not use (9 atoms): 16 s on 4 vCPUs (Intel Xeon).", "r²SCAN+rVV10 single point, 4 runs (9 atoms): from 13 s (128 k-points, light settings) to 19 s (150 k-points, spin-polarised, light settings) on 4 vCPUs (Intel Xeon), summing to 66 s.", "r²SCAN+rVV10 single point, 11 runs (spin-polarised): from 7 s (18 atoms, 64 k-points, light settings) to 83 s (36 atoms, 64 k-points) on 16 vCPUs, summing to 4.8 min.", "r²SCAN+rVV10 relaxation, 3 runs (spin-polarised, 5 steps): from 26 s (9 atoms, 150 k-points) to 75 s (36 atoms, 16 k-points) on 16 vCPUs (Intel Xeon), summing to 2.2 min.", "r²SCAN+rVV10 single point with band energies, 3 runs (18 atoms, spin-polarised): from 13 s (24 k-points, bands at 11 k-points) to 52 s (128 k-points, bands at 63 k-points) on 16 vCPUs (Intel Xeon), summing to 1.8 min.", "r²SCAN+rVV10+SOC single point with band energies, 2 runs (18 atoms, 24 k-points): 52 s (bands at 11 k-points) and 72 s (with a search for the band edges over many further k-points) on 16 vCPUs (Intel Xeon).", "Together these used 3.0 vCPU-hours."]}}